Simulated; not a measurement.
{"formula": "Ti2VPd", "space_group": "P4/mmm", "property": "magnetocrystalline anisotropy and orbital moments", "method": {"name": "r²SCAN with spin–orbit coupling, in the projected form, by second variation, summed by tetrahedra", "program": "dft", "known_error": "On 20 ferromagnetic metals in our tests, given their measured structures and orders, it had the measured easy direction for 16 and the anisotropy constant within a factor of two for 10, but another order can reverse its sign. r²SCAN has no unique form for spins that can tilt. On 60 random magnets with small cells, in the DFT code but with smearing, older PAW data and coarser k-meshes, the spin–orbit part in its multicollinear form, which we trust less, differed from the projected form's by a median of 21%, and had the other sign for 6. In the projected form, second variation came within 10% of self-consistent runs for 56 of the 58 of those that had both."}, "notes": ["In the calculated order, spins are opposed in half of the V–V pairs at 3.13 Å and in half at 4.43 Å. The real crystal's pattern can be another.", "The anisotropy is for 0 K, and includes the dipolar energy. We haven't tested the orbital moments against measurements.", "The remaining notes are on the crystal's structure and ground state.", "A non-collinear magnetic order, of which none was calculated, may be lower.", "r²SCAN can give a metal moments that are too large, or that the real one lacks, and can choose the wrong order."], "caution": "The crystal's structure or ground state is in some doubt; see the notes after the results.", "structure": {"cell": {"a": 3.129, "c": 6.278}, "sites": [["Ti", "2g", 0, 0, 0.2406], ["V", "1c", 0.5, 0.5, 0], ["Pd", "1d", 0.5, 0.5, 0.5]], "relaxed_in": "r²SCAN", "starting_structure": "a calculated one from the Open Quantum Materials Database"}, "values": {"anisotropy_constant_MJ_per_m3": 0.096, "anisotropy_energy_meV_per_magnetic_atom": 0.037, "easy_axis": "[1 −1 0]", "hard_axis": "[110]", "direction_is_clear_of_the_k_point_error": true, "orbital_moments_μB": {"spins along [1 −1 0]": {"V": -0.013}, "spins along c": {"V": -0.014}}}, "ground_state": {"method": "r²SCAN", "program": "dft", "energy_above_hull_meV_per_atom": 0, "magnetic_order": "antiferromagnetic"}, "notes_on_the_results": {"notes": ["Spin–orbit coupling is added to the collinear state by second variation. In r²SCAN the spin moments within atomic spheres are Ti ±0.13, V ±1.30 μB.", "The easiest direction is [1 −1 0]. Spins along c cost 0.0368 meV per magnetic atom more, and along [110], the hardest, 0.0546. The barrier between the first two is K = 0.096 MJ/m³, to within about 0.015 from the k-points and how they are summed. The order has less symmetry than the crystal, and this is for the domain whose spins are reversed by the shortest step along [1 −1 0] and kept by that along [110].", "In meV per magnetic atom, the energy along c less that along [1 −1 0] is made of +0.0279 from spin–orbit coupling in second variation with smearing, +0.0115 from removing the smearing and −0.0026 from the dipolar fields between the atoms (without a sample's shape). Half the change in each element's spin–orbit energy is Ti −0.0028, V +0.0021, Pd +0.0276. That splits what two elements cause together equally between them, and would add up to the first part if second order were exact.", "Orbital moments are means over a site's atoms, projected on orthogonalised (Löwdin) atomic orbitals, in second variation, and positive where parallel to the atom's spin.", "The dipolar part is summed over the spin density of the run without spin–orbit coupling. It leaves out each atom's field on itself, taking an atom to be all the points that lie nearest to it. With touching spheres as the atoms, it would be −0.0027 meV per magnetic atom, in place of −0.0026.", "In its projected form, r²SCAN sees the spin density only along the direction that is being tested, so a tilt of the spins away from that direction has no exchange field.", "The finest k-mesh has 1,728 points. The directions' energies are summed on it by tetrahedra, which have no smearing but converge more slowly with the k-mesh. The density, the spin and orbital moments and the elements' shares have a Gaussian smearing of 0.1 eV. The PAW data and the cutoff, of 429 eV, are the defaults of the DFT code.", "The remaining notes are on the crystal's structure and ground state.", "In its magnetic order, a distortion strains the crystal by up to 0.2% and shifts atoms by up to 0.04 Å, which is averaged out in the structure that is given."]}, "run_times": {"this_property": ["r²SCAN single point (16 atoms, 216 k-points, spin-polarised): 38 s on 8 vCPUs (Intel Xeon).", "NumPy and SciPy, dipolar sum over the spin density: 6 s on 8 vCPUs (Intel Xeon).", "r²SCAN single point with force-theorem magnetic anisotropy, continued from the converged state (16 atoms, 216 k-points, 1,728-point k-mesh for the non-self-consistent bands, spin-polarised): 7.7 min on 8 vCPUs (Intel Xeon).", "Together these used 68 vCPU-minutes."]}}